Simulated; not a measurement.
{"material": "amorphous SiO₂/largely crystalline HfO₂ with an oxide layer of 50% Sr and 50% Zr, at 10.9×10¹⁴ cations/cm²", "family": "thinner and thicker dipole layers between amorphous silica and largely crystalline hafnia", "design": {"dopant": "Zr", "codopant": "Sr", "share": 50, "cations": 12}, "added_cations_1e14_per_cm2": {"Sr": 5.44, "Zr": 5.44}, "method": "Learned potentials made this structure. NEP89 quenched the two films, and PET-MAD relaxed them, and then, with every mass set to 25 u, melted the middle of the stack at 5000 K, held it at 3200 K for 4.5 ps, cooled it to 1400 K in 9 ps and then to 100 K, and relaxed it. r²SCAN at 500 eV (PAW, Γ point, dipole correction) then relaxed it for up to 12 steps, towards 0.12 eV/Å. Atoms tagged 0 stayed where the potentials put them, and those tagged 2 moved as one body. The undoped stacks' and crystalline oxides' values were calculated beforehand in the DFT code, with the same PAW files. A threshold shift is the vacuum step of a blank, which is the same stack with a layer of HfO₂, less this stack's. The blank's layer has as many cations as this one. What HSE06 adds to the blank is taken from a blank with eight. No cell was tested for whether bonds still join the silica to the hafnia.", "check_against_measurements": "At this dose the method failed its check. With La, Al and Y, mean shifts from the blank were 0.37 V off, where predicting no shift gives 0.29, though the three came out in the measured order. From the stack with no layer, which wasn't the check's zero, they were 0.20 V off. The measured values were interpolated or scaled from other doses, and the other elements and quantities are unchecked at this one. Measured with Sr alone, in other stacks: the most negative of five caps of unknown dose (Kirsch et al., Applied Physics Letters, 2008), whose shifts were 0.25 to 0.6 V in size (Sivasubramani et al., VLSI Symposium 2007). No measured shift was compared for Zr.", "limits": "There is no silicon channel, gate metal or fixed charge, and the layer was put at the interface by hand. The potentials have no explicit long-range electrostatics. PET-MAD's energies favour large dipoles more than r²SCAN's do, so it probably exaggerates differences between layers. The slab's free faces can set its gap. The melt's height is fixed by an assumed volume for each oxide, which the added thickness mostly repeats.", "note": "This is one small glass. Its step scatters from glass to glass by 0.6 to 1.2 V, depending on the layer, so only the mean of many is a prediction. A state's shares are as the DFT code divides it among the atoms, and another division would give other shares.", "zero_of_the_shifts": "The blank only adds HfO₂ to HfO₂, which should shift nothing, yet its vacuum step lies 0.41 ± 0.05 V from that of the stack with no layer, for an unknown cause. So the zero of these shifts is unsure by about that much, and those from the blank were mostly more negative than the measured ones.", "threshold_shift_of_all_cells_V": {"mean": -0.906, "standard_error": 0.074, "cells": 127, "mean_from_the_stack_with_no_layer": -0.501}, "r2SCAN": {"vacuum_step_hafnia_less_silica_eV": 0.765, "slab_gap_eV": 3.553, "highest_filled_state_shares": {"O": 0.94, "Si": 0.0, "Hf": 0.06, "Sr": 0.0, "Zr": 0.0}, "lowest_empty_state_shares": {"O": 0.54, "Si": 0.11, "Hf": 0.01, "Sr": 0.06, "Zr": 0.28}, "threshold_shift_V": -1.327, "largest_force_left_eV_per_angstrom": 0.081, "dopants": {"Sr": {"effective_coordination_number": 5.84, "oxygen_bond_angstrom": 2.596, "share_of_its_oxygens_on_Si": 0.52, "share_of_its_oxygens_on_Hf": 0.52}, "Zr": {"effective_coordination_number": 5.25, "oxygen_bond_angstrom": 2.077, "share_of_its_oxygens_on_Si": 0.47, "share_of_its_oxygens_on_Hf": 0.62}}, "Si_O_Si_bridges": 39, "oxygens_on_one_Si": 18, "O_O_bonds": 0}, "structure_from_the_learned_potentials": {"cell_angstrom": [10.5, 10.5, 31.0], "elements": "O O Si Si Si O O O Si O O Si O O Si O Si O Si Si O O O O O Si O Si O O O O Si O Si Si O O Si O O O O Si O O O O O O Si O O Si O O O O O O Si O Si O Si Si O O O Si Si O O O O O O O Hf O O Hf O Hf O Hf Hf O Hf O Hf Hf O O Hf O O O Hf O O O O O O Hf O O Hf O O Hf O O Hf O Hf O Hf O Hf Hf Hf O Hf O Hf O O O Hf O O O O O O O O O Hf O O Hf O Sr Zr O O O O Sr O Sr O Zr Sr O O O O Zr O Sr O O O Zr O Zr Sr O O Zr", "tags": "111000111001100110111010000111100000001000100111101011110011111010111000221111211121221112211211222122211221112111112111122122111212121122111112111111111111111111111111111111", "positions_angstrom": [[5.092, 8.93, 10.976], [9.797, 1.02, 10.454], [0.368, 5.901, 11.054], [5.177, 0.056, 7.058], [10.236, 8.836, 7.443], [8.065, 0.122, 8.757], [1.136, 3.429, 15.017], [1.224, 10.48, 12.105], [7.03, 7.883, 13.326], [1.141, 4.42, 7.837], [4.697, 5.555, 5.877], [0.211, 4.485, 15.847], [2.758, 8.793, 15.444], [2.021, 5.082, 5.472], [1.091, 3.98, 6.271], [10.038, 7.289, 11.453], [2.85, 6.144, 12.97], [6.965, 6.523, 7.02], [9.174, 10.165, 9.809], [4.64, 4.102, 9.462], [1.122, 6.292, 9.651], [5.476, 10.496, 8.62], [8.188, 6.89, 9.434], [4.266, 1.364, 6.658], [8.49, 2.088, 7.028], [3.159, 6.142, 6.003], [2.283, 10.496, 5.687], [5.192, 10.399, 10.215], [2.514, 5.263, 17.835], [1.749, 2.11, 10.566], [5.598, 4.112, 10.8], [9.384, 10.019, 6.648], [2.674, 8.983, 6.201], [4.204, 9.258, 6.778], [2.622, 1.268, 6.671], [8.585, 3.684, 6.684], [8.774, 4.814, 7.864], [2.877, 6.382, 7.59], [2.9, 1.554, 9.579], [6.706, 0.15, 6.451], [2.934, 7.616, 5.319], [1.292, 8.655, 7.032], [4.397, 10.071, 13.274], [8.154, 0.487, 7.179], [1.854, 2.555, 6.092], [8.468, 9.219, 10.885], [3.26, 4.921, 9.63], [5.403, 7.708, 13.4], [4.074, 2.608, 9.185], [9.471, 7.399, 7.251], [6.945, 1.876, 16.183], [7.084, 4.106, 6.093], [7.436, 7.172, 11.925], [0.613, 1.269, 11.428], [6.271, 0.78, 11.034], [3.944, 5.013, 12.596], [10.009, 3.853, 5.838], [5.543, 4.683, 8.241], [3.096, 7.711, 12.41], [9.862, 4.716, 10.911], [8.546, 7.59, 10.854], [5.002, 2.547, 12.878], [4.446, 8.631, 12.446], [2.164, 1.002, 8.23], [5.276, 4.092, 12.462], [2.068, 5.464, 8.653], [0.168, 2.33, 12.56], [3.654, 0.402, 10.41], [8.122, 1.882, 13.211], [8.352, 6.4, 7.883], [6.032, 5.204, 6.767], [10.206, 9.215, 9.024], [9.252, 3.251, 24.037], [1.746, 10.111, 23.418], [8.199, 9.917, 18.807], [6.605, 3.422, 15.895], [1.751, 6.339, 19.93], [10.356, 9.016, 16.125], [3.189, 8.512, 23.866], [5.641, 9.687, 16.866], [7.506, 4.333, 22.119], [5.862, 6.313, 18.221], [9.83, 8.595, 25.681], [5.772, 3.698, 22.841], [1.777, 1.516, 25.343], [2.958, 1.475, 23.68], [2.694, 6.865, 16.452], [4.892, 5.658, 22.831], [3.397, 4.865, 19.884], [4.006, 3.293, 23.832], [8.563, 1.332, 23.832], [0.276, 10.45, 21.84], [6.346, 1.007, 20.455], [6.687, 4.668, 24.577], [5.756, 0.017, 22.588], [4.946, 3.691, 20.981], [9.643, 6.945, 23.795], [7.089, 7.658, 25.608], [5.814, 6.532, 24.656], [7.78, 3.589, 19.372], [9.757, 10.086, 23.541], [1.381, 3.467, 23.543], [1.858, 8.563, 25.496], [6.584, 1.848, 23.136], [2.558, 4.758, 21.784], [0.503, 6.838, 25.256], [1.6, 6.727, 23.558], [1.642, 1.64, 21.758], [5.509, 7.249, 21.644], [4.063, 0.941, 21.819], [1.769, 4.942, 25.566], [2.925, 0.976, 20.081], [10.369, 4.12, 19.793], [7.337, 5.974, 16.909], [4.431, 9.99, 15.423], [3.165, 0.863, 15.842], [8.596, 5.155, 23.797], [7.033, 6.413, 20.381], [0.957, 3.609, 21.511], [4.989, 4.446, 18.544], [2.71, 8.183, 19.919], [2.9, 5.088, 23.857], [0.389, 3.3, 25.237], [9.3, 4.307, 14.978], [8.259, 8.454, 24.203], [9.772, 1.335, 25.524], [5.966, 10.205, 18.827], [9.913, 4.897, 22.104], [4.089, 9.653, 19.511], [7.256, 10.248, 24.2], [1.422, 9.996, 16.661], [9.793, 5.126, 25.578], [4.407, 6.737, 19.879], [5.273, 8.303, 23.419], [7.274, 6.894, 23.104], [1.657, 9.831, 20.443], [3.818, 6.678, 24.918], [4.184, 10.436, 24.104], [4.338, 1.579, 18.743], [3.432, 8.084, 21.849], [8.569, 4.987, 20.539], [9.612, 8.976, 21.19], [0.56, 6.021, 16.266], [0.564, 10.185, 25.13], [1.448, 5.755, 12.266], [8.046, 8.627, 16.511], [0.48, 5.6, 18.512], [4.606, 6.85, 16.806], [2.343, 3.096, 19.768], [8.541, 1.557, 15.958], [7.749, 7.087, 14.515], [9.357, 1.818, 18.524], [6.012, 1.02, 15.105], [0.683, 8.744, 13.653], [6.725, 1.518, 17.755], [8.222, 8.316, 20.014], [2.645, 1.816, 13.541], [9.48, 1.487, 21.948], [0.037, 3.816, 17.32], [7.287, 9.478, 13.495], [6.552, 9.032, 21.269], [9.894, 2.086, 14.45], [6.493, 8.173, 18.648], [8.266, 3.188, 11.09], [0.645, 0.668, 14.89], [2.667, 6.201, 14.545], [9.365, 6.636, 19.254], [5.94, 2.745, 19.458], [1.359, 0.828, 18.159], [7.424, 5.078, 15.131], [2.678, 2.806, 17.262], [6.544, 4.684, 13.258], [2.027, 8.242, 17.882], [6.483, 0.867, 13.068]]}, "structure_after_r2SCAN": {"cell_angstrom": [10.5, 10.5, 31.0], "elements": "O O Si Si Si O O O Si O O Si O O Si O Si O Si Si O O O O O Si O Si O O O O Si O Si Si O O Si O O O O Si O O O O O O Si O O Si O O O O O O Si O Si O Si Si O O O Si Si O O O O O O O Hf O O Hf O Hf O Hf Hf O Hf O Hf Hf O O Hf O O O Hf O O O O O O Hf O O Hf O O Hf O O Hf O Hf O Hf O Hf Hf Hf O Hf O Hf O O O Hf O O O O O O O O O Hf O O Hf O Sr Zr O O O O Sr O Sr O Zr Sr O O O O Zr O Sr O O O Zr O Zr Sr O O Zr", "tags": "111000111001100110111010000111100000001000100111101011110011111010111000221111211121221112211211222122211221112111112111122122111212121122111112111111111111111111111111111111", "positions_angstrom": [[4.898, 8.813, 10.874], [9.748, 1.008, 10.45], [0.296, 5.829, 10.984], [5.177, 0.056, 7.058], [10.236, 8.836, 7.443], [8.065, 0.122, 8.757], [0.905, 3.263, 15.082], [1.17, 10.496, 12.101], [6.88, 7.717, 13.294], [1.141, 4.42, 7.837], [4.697, 5.555, 5.877], [-0.071, 4.305, 15.868], [2.498, 8.599, 15.442], [2.021, 5.082, 5.472], [1.091, 3.98, 6.271], [10.01, 7.227, 11.439], [2.687, 5.992, 12.955], [6.965, 6.523, 7.02], [9.155, 10.144, 9.818], [4.614, 4.092, 9.446], [1.094, 6.288, 9.623], [5.476, 10.496, 8.62], [8.154, 6.91, 9.412], [4.266, 1.364, 6.658], [8.49, 2.088, 7.028], [3.159, 6.142, 6.003], [2.283, 10.496, 5.687], [5.094, 10.315, 10.195], [2.168, 5.032, 17.849], [1.68, 2.126, 10.576], [5.52, 4.053, 10.803], [9.384, 10.019, 6.648], [2.674, 8.983, 6.201], [4.204, 9.258, 6.778], [2.622, 1.268, 6.671], [8.585, 3.684, 6.684], [8.774, 4.814, 7.864], [2.877, 6.382, 7.59], [2.844, 1.571, 9.598], [6.706, 0.15, 6.451], [2.934, 7.616, 5.319], [1.292, 8.655, 7.032], [4.24, 9.868, 13.233], [8.154, 0.487, 7.179], [1.854, 2.555, 6.092], [8.462, 9.182, 10.894], [3.254, 4.938, 9.63], [5.265, 7.496, 13.228], [4.006, 2.619, 9.154], [9.471, 7.399, 7.251], [6.665, 1.701, 16.166], [7.084, 4.106, 6.093], [7.42, 7.074, 11.903], [0.536, 1.284, 11.444], [6.184, 0.622, 11.051], [3.814, 4.864, 12.642], [10.009, 3.853, 5.838], [5.543, 4.683, 8.241], [2.936, 7.546, 12.358], [9.745, 4.699, 10.751], [8.519, 7.552, 10.854], [4.86, 2.409, 12.83], [4.288, 8.467, 12.358], [2.164, 1.002, 8.23], [5.147, 3.956, 12.45], [2.068, 5.464, 8.653], [0.004, 2.301, 12.578], [3.59, 0.396, 10.387], [7.96, 1.694, 13.222], [8.352, 6.4, 7.883], [6.032, 5.204, 6.767], [10.206, 9.215, 9.024], [8.863, 2.944, 24.055], [1.357, 9.805, 23.436], [7.836, 9.648, 18.79], [6.323, 3.246, 15.855], [1.402, 6.101, 19.94], [10.08, 8.835, 16.054], [2.8, 8.205, 23.885], [5.341, 9.442, 16.803], [7.106, 4.051, 22.11], [5.527, 6.051, 18.25], [9.442, 8.289, 25.7], [5.395, 3.387, 22.867], [1.388, 1.21, 25.361], [2.569, 1.168, 23.698], [2.384, 6.634, 16.467], [4.511, 5.36, 22.846], [3.045, 4.595, 19.917], [3.617, 2.987, 23.851], [8.174, 1.026, 23.851], [-0.09, 10.163, 21.861], [6.026, 0.742, 20.381], [6.298, 4.361, 24.596], [5.37, -0.318, 22.668], [4.572, 3.393, 20.995], [9.254, 6.639, 23.814], [6.7, 7.352, 25.626], [5.425, 6.225, 24.675], [7.424, 3.358, 19.349], [9.368, 9.78, 23.56], [0.992, 3.161, 23.562], [1.469, 8.256, 25.515], [6.211, 1.537, 23.14], [2.165, 4.48, 21.795], [0.114, 6.531, 25.275], [1.211, 6.42, 23.576], [1.298, 1.353, 21.784], [5.149, 6.948, 21.674], [3.725, 0.652, 21.846], [1.38, 4.636, 25.584], [2.603, 0.711, 20.129], [10.025, 3.878, 19.803], [7.044, 5.784, 16.931], [4.144, 9.817, 15.378], [2.9, 0.695, 15.829], [8.207, 4.848, 23.816], [6.672, 6.149, 20.387], [0.58, 3.321, 21.535], [4.638, 4.19, 18.56], [2.378, 7.935, 19.942], [2.511, 4.781, 23.876], [-0.0, 2.993, 25.256], [9.056, 4.134, 14.943], [7.87, 8.148, 24.221], [9.384, 1.028, 25.543], [5.597, 9.968, 18.785], [9.526, 4.586, 22.126], [3.745, 9.396, 19.514], [6.867, 9.942, 24.219], [1.138, 9.754, 16.674], [9.404, 4.819, 25.596], [4.06, 6.462, 19.899], [4.884, 7.996, 23.438], [6.882, 6.591, 23.125], [1.313, 9.576, 20.454], [3.43, 6.372, 24.936], [3.795, 10.129, 24.123], [3.992, 1.306, 18.742], [3.06, 7.816, 21.86], [8.203, 4.716, 20.551], [9.26, 8.704, 21.174], [0.259, 5.839, 16.284], [0.176, 9.878, 25.149], [1.344, 5.539, 12.182], [7.782, 8.361, 16.563], [0.123, 5.374, 18.547], [4.285, 6.558, 16.823], [1.993, 2.821, 19.785], [8.27, 1.401, 15.956], [7.503, 6.903, 14.52], [9.011, 1.566, 18.538], [5.752, 0.84, 15.077], [0.522, 8.715, 13.601], [6.386, 1.313, 17.711], [7.835, 8.064, 20.033], [2.464, 1.826, 13.629], [9.133, 1.207, 21.968], [-0.326, 3.616, 17.31], [7.118, 9.311, 13.469], [6.2, 8.742, 21.338], [9.663, 1.913, 14.48], [6.1, 7.928, 18.67], [8.179, 3.195, 11.277], [0.394, 0.487, 14.842], [2.415, 6.052, 14.515], [8.994, 6.396, 19.252], [5.592, 2.486, 19.464], [0.988, 0.588, 18.141], [7.188, 4.905, 15.166], [2.324, 2.563, 17.318], [6.444, 4.514, 13.218], [1.718, 8.02, 17.867], [6.311, 0.696, 13.077]]}, "run_times": ["melt and quench of 2 cells with the learned potential PET-MAD, 64 runs (174 atoms): 2,868 to 5,263 s each on 4 vCPUs (AMD EPYC, Intel Xeon).", "r²SCAN relaxation, 127 runs (174 atoms): 126 to 1,047 s each on 16 vCPUs (AMD EPYC, Intel Xeon).", "HSE06 single point, 4 runs (174 atoms): 421 to 773 s each on 16 vCPUs (AMD EPYC)."]}